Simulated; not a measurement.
{"formula": "CrCuAl2", "space_group": "P4/mmm", "property": "electric field gradients and quadrupole couplings", "method": {"name": "r²SCAN", "program": "dft", "known_error": "In our tests on 74 crystals, none a known magnet or with a U, 83 quadrupole couplings lay typically 10% from the measured ones, but small ones can be far off, and in four salts with nearly degenerate d orbitals Fe's Mössbauer splittings were mostly 1.6 to 3 times too large."}, "notes": ["The gradients are for atoms at rest. Vzz is the tensor's principal value of largest size. A coupling is the size of eQVzz/h, for the isotope's tabulated quadrupole moment Q (Stone, IAEA, INDC(NDS)-0833, 2021).", "The gradients are those of the magnetic state, whose order, uneven filling of the orbitals or slight distortion can give a site a gradient or an asymmetry that the structure's symmetry forbids. Where it makes a site's atoms differ, the largest is given. An NQR line leaves out the hyperfine field of that order, which would split it.", "The remaining notes are on the crystal's structure and ground state.", "r²SCAN puts the magnetic metals Cr, Fe and Co too low in energy beside many of their compounds, so one that has been made can seem unstable, most of all where that element is among its competing phases.", "r²SCAN can give a metal moments that are too large, or that the real one lacks, and can choose the wrong order."], "caution": "Some of these results are doubtful; see the notes after them.", "values": {"sites": {"Cr": {"Vzz_1e21_V_per_m2": -0.8, "asymmetry": 0.0, "isotope": "53Cr", "quadrupole_coupling_size_MHz": 2.89, "highest_NQR_line_MHz": 1.45}, "Cu": {"Vzz_1e21_V_per_m2": 4.98, "asymmetry": 0.0, "Vzz_axis": "along c", "isotope": "63Cu", "quadrupole_coupling_size_MHz": 26.5, "highest_NQR_line_MHz": 13.2}, "Al": {"Vzz_1e21_V_per_m2": 1.47, "asymmetry": 0.94, "isotope": "27Al", "quadrupole_coupling_size_MHz": 5.22, "highest_NQR_line_MHz": 1.4}}}, "structure": {"cell": {"a": 4.058, "c": 3.295}, "sites": [["Cr", "1a", 0, 0, 0], ["Cu", "1c", 0.5, 0.5, 0], ["Al", "2e", 0, 0.5, 0.5]], "relaxed_in": "r²SCAN", "starting_structure": "a calculated one from the Alexandria database"}, "ground_state": {"method": "r²SCAN", "program": "dft", "energy_above_hull_meV_per_atom": 55, "magnetic_order": "antiferromagnetic"}, "notes_on_the_results": {"notes": ["By Löwdin's projections, Cu's d orbitals hold 9.70 electrons, and dxy + dx²−y² − (dxz + dyz)/2 − dz² is 0.00, with z along the axis of Vzz. These counts move charge from anions to cations, so they compare only between sites with like neighbours, and to about 0.03 electron. A positive imbalance makes Vzz more positive, but uneven p orbitals, which aren't counted, often outweigh it.", "At Cr and Al, a coarser mesh of k-points may change the gradient by up to a quarter, or by 0.04 × 10²¹ V/m² where it is small.", "Where the asymmetry is near 1, Vzz's sign and axis say little.", "The remaining notes are on the crystal's structure and ground state.", "The crystal's relaxation moved far from the starting structure.", "The crystal's relaxation began in space group Cmmm with 4 atoms in the primitive cell, and ended within 0.03 Å of the higher symmetry of space group P4/mmm."]}, "run_times": {"this_property": ["r²SCAN single point with electric field gradients, 2 runs (8 atoms, spin-polarised): 8 s (1,690 k-points) and 12 s (3,528 k-points) on 16 vCPUs (AMD EPYC).", "r²SCAN single point (8 atoms, 810 k-points, spin-polarised): 50 s on 4 vCPUs (Intel Xeon).", "Together these used 8.7 vCPU-minutes."]}}